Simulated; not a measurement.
{"formula": "Ba2Cu2NiF12", "space_group": "P-1", "property": "infrared spectrum", "method": {"name": "r²SCAN+U (U = 2.4 eV on Ni), from the harmonic vibrations at Γ and the Born charges, with those charges from Berry phases, and with the electronic permittivity in HSE06", "program": "dft", "known_error": "In our tests of r²SCAN on 200 measured infrared and Raman lines of 41 crystals, half of the frequencies were within 1.6% and nine in ten within 7%, soft ones worst, but no intensity was compared with a measurement; none of those tests was on a magnet."}, "notes": ["In our tests HSE06's electronic permittivity was 5% below the measured one in MnO, and 7 to 25% below PBEsol+U's in four oxides.", "By symmetry, the optical modes are 24Ag, seen in Raman spectra alone; and 24Au, seen in infrared spectra alone.", "Only a few kinds of bond are examined in naming a mode's motion, so it may also stretch others.", "The lines are at their harmonic, transverse frequencies. Stability away from Γ wasn't calculated. Intensities are areas, averaged over directions and for a mole of the formula as it's written. A relative one has the largest as 100, and is null where symmetry forbids the line. Only the main shares of the kinetic energy are given.", "The remaining notes are on the crystal's structure and ground state.", "r²SCAN+U can choose the wrong magnetic order, or give one to a crystal that really has none."], "caution": "Some of these results are doubtful; see the notes after them.", "values": {"infrared_active_lines": 24, "strongest_line_cm-1": 452, "its_intensity_km_per_mol": 458, "total_intensity_km_per_mol": 3721, "highest_polar_longitudinal_frequency_cm-1": 574, "lines": [{"frequency_cm-1": 79, "symmetry": "Ag", "relative_intensity": null, "raman_active": true, "kinetic_energy": "Ba 96%"}, {"frequency_cm-1": 84, "symmetry": "Au", "relative_intensity": 33, "raman_active": false, "kinetic_energy": "Ba 55%, F 29%"}, {"frequency_cm-1": 85, "symmetry": "Ag", "relative_intensity": null, "raman_active": true, "kinetic_energy": "Ba 90%"}, {"frequency_cm-1": 87, "symmetry": "Au", "relative_intensity": 21, "raman_active": false, "kinetic_energy": "Ba 53%, F 26%"}, {"frequency_cm-1": 99, "symmetry": "Ag", "relative_intensity": null, "raman_active": true, "kinetic_energy": "Ba 72%, F 18%"}, {"frequency_cm-1": 114, "symmetry": "Ag", "relative_intensity": null, "raman_active": true, "kinetic_energy": "F 74%, Ba 17%"}, {"frequency_cm-1": 122, "symmetry": "Au", "relative_intensity": 30, "raman_active": false, "kinetic_energy": "F 51%, Ba 37%"}, {"frequency_cm-1": 127, "symmetry": "Ag", "relative_intensity": null, "raman_active": true, "kinetic_energy": "F 82%"}, {"frequency_cm-1": 127, "symmetry": "Au", "relative_intensity": 19, "raman_active": false, "kinetic_energy": "F 55%, Ba 20%, Cu 18%"}, {"frequency_cm-1": 143, "symmetry": "Ag", "relative_intensity": null, "raman_active": true, "kinetic_energy": "F 83%"}, {"frequency_cm-1": 144, "symmetry": "Au", "relative_intensity": 3, "raman_active": false, "kinetic_energy": "F 84%"}, {"frequency_cm-1": 162, "symmetry": "Ag", "relative_intensity": null, "raman_active": true, "kinetic_energy": "F 69%, Cu 23%"}, {"frequency_cm-1": 167, "symmetry": "Au", "relative_intensity": 11, "raman_active": false, "kinetic_energy": "F 60%, Ni 32%"}, {"frequency_cm-1": 177, "symmetry": "Ag", "relative_intensity": null, "raman_active": true, "kinetic_energy": "F 74%, Cu 24%"}, {"frequency_cm-1": 180, "symmetry": "Au", "relative_intensity": 11, "raman_active": false, "kinetic_energy": "F 83%"}, {"frequency_cm-1": 186, "symmetry": "Au", "relative_intensity": 2, "raman_active": false, "kinetic_energy": "F 78%"}, {"frequency_cm-1": 192, "symmetry": "Ag", "relative_intensity": null, "raman_active": true, "kinetic_energy": "F 77%, Cu 22%"}, {"frequency_cm-1": 198, "symmetry": "Ag", "relative_intensity": null, "raman_active": true, "kinetic_energy": "F 84%"}, {"frequency_cm-1": 202, "symmetry": "Ag", "relative_intensity": null, "raman_active": true, "kinetic_energy": "F 89%"}, {"frequency_cm-1": 212, "symmetry": "Au", "relative_intensity": 13, "raman_active": false, "kinetic_energy": "F 66%, Ni 27%"}, {"frequency_cm-1": 224, "symmetry": "Au", "relative_intensity": 11, "raman_active": false, "kinetic_energy": "F 89%"}, {"frequency_cm-1": 240, "symmetry": "Au", "relative_intensity": 10, "raman_active": false, "kinetic_energy": "F 78%"}, {"frequency_cm-1": 251, "symmetry": "Au", "relative_intensity": 68, "raman_active": false, "kinetic_energy": "F 62%, Ni 30%"}, {"frequency_cm-1": 253, "symmetry": "Ag", "relative_intensity": null, "raman_active": true, "kinetic_energy": "F 96%"}, {"frequency_cm-1": 260, "symmetry": "Ag", "relative_intensity": null, "raman_active": true, "kinetic_energy": "F 95%"}, {"frequency_cm-1": 260, "symmetry": "Au", "relative_intensity": 19, "raman_active": false, "kinetic_energy": "F 83%"}, {"frequency_cm-1": 273, "symmetry": "Ag", "relative_intensity": null, "raman_active": true, "kinetic_energy": "F 81%, Cu 19%"}, {"frequency_cm-1": 289, "symmetry": "Au", "relative_intensity": 18, "raman_active": false, "kinetic_energy": "F 91%"}, {"frequency_cm-1": 294, "symmetry": "Ag", "relative_intensity": null, "raman_active": true, "kinetic_energy": "F 96%"}, {"frequency_cm-1": 304, "symmetry": "Ag", "relative_intensity": null, "raman_active": true, "kinetic_energy": "F 84%, Cu 16%"}, {"frequency_cm-1": 317, "symmetry": "Au", "relative_intensity": 35, "raman_active": false, "kinetic_energy": "F 80%, Ni 17%"}, {"frequency_cm-1": 321, "symmetry": "Au", "relative_intensity": 15, "raman_active": false, "kinetic_energy": "F 87%"}, {"frequency_cm-1": 331, "symmetry": "Ag", "relative_intensity": null, "raman_active": true, "kinetic_energy": "F 93%", "motion": "stretches Cu–F"}, {"frequency_cm-1": 339, "symmetry": "Ag", "relative_intensity": null, "raman_active": true, "kinetic_energy": "F 78%, Cu 22%"}, {"frequency_cm-1": 349, "symmetry": "Au", "relative_intensity": 87, "raman_active": false, "kinetic_energy": "F 95%", "motion": "stretches Cu–F"}, {"frequency_cm-1": 356, "symmetry": "Au", "relative_intensity": 58, "raman_active": false, "kinetic_energy": "F 56%, Ni 26%, Cu 18%", "motion": "stretches Ni–F"}, {"frequency_cm-1": 375, "symmetry": "Ag", "relative_intensity": null, "raman_active": true, "kinetic_energy": "F 98%", "motion": "stretches Ni–F"}, {"frequency_cm-1": 383, "symmetry": "Au", "relative_intensity": 28, "raman_active": false, "kinetic_energy": "F 65%, Cu 26%", "motion": "stretches Cu–F and Ni–F"}, {"frequency_cm-1": 399, "symmetry": "Ag", "relative_intensity": null, "raman_active": true, "kinetic_energy": "F 99%", "motion": "stretches Cu–F"}, {"frequency_cm-1": 452, "symmetry": "Au", "relative_intensity": 100, "raman_active": false, "kinetic_energy": "F 87%", "motion": "stretches Cu–F"}, {"frequency_cm-1": 463, "symmetry": "Au", "relative_intensity": 41, "raman_active": false, "kinetic_energy": "F 66%, Ni 31%", "motion": "stretches Ni–F"}, {"frequency_cm-1": 471, "symmetry": "Ag", "relative_intensity": null, "raman_active": true, "kinetic_energy": "F 91%", "motion": "stretches Cu–F"}, {"frequency_cm-1": 475, "symmetry": "Ag", "relative_intensity": null, "raman_active": true, "kinetic_energy": "F 81%, Cu 19%", "motion": "stretches Cu–F"}, {"frequency_cm-1": 499, "symmetry": "Au", "relative_intensity": 46, "raman_active": false, "kinetic_energy": "F 78%, Cu 20%", "motion": "stretches Cu–F"}, {"frequency_cm-1": 510, "symmetry": "Ag", "relative_intensity": null, "raman_active": true, "kinetic_energy": "F 80%, Cu 20%", "motion": "stretches Cu–F"}, {"frequency_cm-1": 513, "symmetry": "Au", "relative_intensity": 34, "raman_active": false, "kinetic_energy": "F 87%", "motion": "stretches Cu–F"}, {"frequency_cm-1": 525, "symmetry": "Au", "relative_intensity": 99, "raman_active": false, "kinetic_energy": "F 66%, Cu 33%", "motion": "stretches Cu–F"}, {"frequency_cm-1": 531, "symmetry": "Ag", "relative_intensity": null, "raman_active": true, "kinetic_energy": "F 67%, Cu 33%", "motion": "stretches Cu–F"}]}, "structure": {"cell": {"a": 5.253, "b": 6.838, "c": 7.458, "alpha": 63.53, "beta": 70.82, "gamma": 73.84}, "sites": [["Ba", "2i", 0.2061, 0.2951, 0.251], ["Cu", "2i", 0.4381, 0.7214, 0.3414], ["Ni", "1a", 0, 0, 0], ["F", "2i", 0.0543, 0.7105, -0.0007], ["F", "2i", 0.1106, 0.8832, 0.2656], ["F", "2i", 0.2537, 0.4665, 0.5414], ["F", "2i", 0.3267, 0.84, 0.5426], ["F", "2i", 0.3798, 0.0358, 0.8364], ["F", "2i", 0.4737, 0.4043, 0.851]], "relaxed_in": "r²SCAN+U (U = 2.4 eV on Ni)", "starting_structure": "a guess, made by putting other elements into another crystal's structure, and relaxing or resizing it with learned potentials"}, "ground_state": {"method": "r²SCAN+U", "program": "dft", "energy_above_hull_meV_per_atom": 0, "magnetic_order": "ferrimagnetic", "kind_of_order_is_decided_in_this_method": false}, "notes_on_the_results": {"notes": ["The second strongest line, at 525 cm⁻¹, is 99% as strong as the strongest, so a small error could make them change places.", "The Born charges, as means over directions and each element's atoms, are 2.79 for Ba, 2.39 for Cu, 1.99 for Ni and −1.03 for F. A line's dipole needn't follow from the mean Born charges, since their principal values run from 1.61 to 3.39 for Cu, from 1.55 to 2.48 for Ni and from −2.71 to −0.34 for F.", "The remaining notes are on the crystal's structure and ground state.", "The magnetic order is undecided, since the lowest states are too close to rank with confidence.", "The gap depends on the order: in r²SCAN+U and on the same k-points, another state, with opposed spins and no net moment, has a gap that is 0.08 eV wider.", "The crystal has moments on Cu, which has no U, and in our tests on such compounds the gap in r²SCAN+U was typically a third of HSE06's."]}, "run_times": {"this_property": ["r²SCAN+U finite-difference Γ-point phonons with their ground state (17 atoms, 175 k-points, spin-polarised): 16 min on 16 vCPUs (AMD EPYC).", "r²SCAN+U single point with Berry-phase polarisation, 52 runs (17 atoms, 210 k-points, spin-polarised): 29 to 61 s each on 16 vCPUs (AMD EPYC), summing to 41 min.", "HSE06 single point (17 atoms, 36 k-points, spin-polarised): 5.7 min on 16 vCPUs (AMD EPYC).", "HSE06 DFPT permittivity and Born charges with their ground state (17 atoms, 36 k-points, further k-points of its own for the field's response, spin-polarised): 14 min on 32 vCPUs (AMD EPYC).", "Together these used 24 vCPU-hours."]}}